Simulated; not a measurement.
{"property": "capture of carriers at a defect's level", "host": "monoclinic HfO₂", "formula": "HfO2", "space_group": "P2_1/c", "defect": "C on a site of O next to Ca on a site of Hf", "symbol": "C_O–Ca_Hf", "level": "(-1/-2)", "lies_on": "site 2 of O's 2 kinds (3 Hf at a mean 2.08 Å in the crystal)", "series": ["Capture at the levels of C_O–Ca_Hf in monoclinic HfO₂", "Capture at the (-1/-2) level of C_O in monoclinic HfO₂, alone and with a neighbouring defect", "Capture at the (-1/-2) level of Ca_Hf in monoclinic HfO₂, alone and with a neighbouring defect"], "method": "Every value is calculated by DFT, and not measured, in our plane-wave PAW DFT code. Each is under its method's name: the screened hybrid HSE06; DD-r²SCAN, which is r²SCAN with a share of 1/ε∞ = 0.22 of unscreened exact exchange; the middle-range hybrid HISS; or plain r²SCAN, whose gap is too narrow. The cell has 144 sites, on r²SCAN's lattice, with one mean-value k-point and smooth cutoffs centred on 510 eV (HSE06 and HISS) and 540 eV (DD-r²SCAN and r²SCAN). Each charge's start came from a search of many sites, shapes and spins in r²SCAN and HSE06, on an earlier build. HSE06 relaxed those starts. To find two states that a downhill path joins, one charge's structure is then given the other charge and relaxed. Each method relaxed both states at those spins, and followed each along the line through the minima, with closed shells kept unpolarised. Lower electronic states were searched for at both minima's structures, and not at the other points. The points take a looser SCF tolerance than the default, which moved a test's energy by under 0.2 meV. Where the carrier leaves its orbital on the defect, the difference of the two curves is extended as a straight line. Levels have Kumagai and Oba's correction (Phys. Rev. B 89, 195205), and count from that method's own band edges. The ions beyond the cell are added, as a second vibration that a point charge displaces, to the relaxation energies, Huang–Rhys factors, light, barriers and cross-sections. Cross-sections follow Alkauskas, Yan and Van de Walle (Phys. Rev. B 90, 075202), on each method's anharmonic curves. All take HSE06's electron–phonon coupling with the bands within 26 meV of the edge, uncorrected for the cell's charge, and a point charge's Sommerfeld factor at HSE06's harmonic mean mass. That analysis is by our own code. There is no spin–orbit coupling, dispersion term, vibrational entropy or narrowing of the gap by vibrations.", "lab_check": {"result": "This kind missed most of the marks that were set before it was compared with measurements. Only its levels passed. The figures are HSE06's, mostly for Si, Ge and GaN, and no gate oxide or silicon nitride was checked.", "levels": "Passed in HSE06 and DD-r²SCAN, and missed in the other two. 55 of 57 were found, and missed by 0.13 eV on average (10% of the gap), and by up to 0.67. DD-r²SCAN's missed by 0.13, HISS's by 0.18 and r²SCAN's by 0.28. Differences within a host missed by 0.14 eV, which is 90% of their mean size, though those over 0.2 eV had the right sign in 93% of pairs. The only three in oxides (Ga₂O₃ and ZnO) were all about 0.4 eV too shallow (34 to 71% of their depth). HSE06's gaps of GaN and AlN are 8% too narrow, and the other hybrids' 5 to 16% too wide. Oxides' gaps may be further off.", "relaxation_energies": "Missed. 20 were too large by 0.17 eV on average (53% of the measured mean), as an offset and not a factor, and the other hybrids' were larger still. In GaN about 0.07 eV of that comes from how the measured ones are defined. Changes within a host were good to 28%, and those over 0.1 eV had the right sign in 96% of pairs. Ten phonon energies were 37% too low, largely as they leave out the ions beyond the cell.", "light": "Missed. All 16 energies were too low, by 0.45 eV on average (17%; DD-r²SCAN's missed by 12% and HISS's by 11%) and by up to 1.3 in ZnO, though changes over 0.2 eV within a host all had the right sign. Ten widths in GaN were within 11% on average, but their order was unreliable.", "cross_sections": "Missed badly. 30 of 44 got a value. The 16 that release under three times their relaxation energy were off by a median factor of 10, and by up to 10⁵. The other 14 were off by a median factor of about 6,000, and by up to 10¹⁰ or more, nearly all too low, as were all 7 at attractive centres.", "barriers": "Missed. The cross-sections' own had a value for only 11, which missed by 0.02 eV on average, or as much as their size. Of the 16 classical barriers on the curves, 8 were under 0.1 eV, and the rest were 0.12 to 2.3 eV. So a high barrier or a small cross-section here doesn't show that the real capture is slow."}, "known_error": "A random sample, of 69 levels of 25 defects, was repeated in HSE06 in a cell about twice as large, at one k-point. In gaps over 2 eV the levels moved by 0.3% of the gap on average, the relaxation energies by 1.5% of their mean and the barriers by 5% of theirs. In narrower gaps those were 1.3%, 7% and 27%, the last mostly in a few cases. Cross-sections typically moved under twofold, but at worst by over 10⁵ (in Ge). By the later, fuller set of those repeats, about one in nine distances between the minima, and one in seven Huang–Rhys factors, moved by 10% or more. Searching 26 crossings in all coordinates changed their barriers by about 20% of their mean, and lowered 5 by over 0.1 eV. In a small cell, VASP's HSE06 repeated 172 sums of the two relaxation energies to 0.3% of their mean in the wider gaps, and to 0.5% in the narrower. In one more it ended in another electronic state, and was 55% higher. A barrier that rests on an extended curve is rough. Searching 61 defects again, with three times the random moves, found a lower state at 7 of their 183 stable charges (4%).", "definitions": "Q is the mass-weighted distance along the straight line from the higher charge's minimum (x = 0) to the lower's (x = 1). A charge's relaxation energy is its energy at the other's structure above its own minimum. Its phonon energy is from the cell's curvature along Q about that minimum, and its Huang–Rhys factor counts the phonons in its relaxation. A barrier on the curves is the least classical energy at which the two states meet, with the carrier at its band's edge. Tunnelling or a crossing off the line can make a real activation energy far lower, and a repulsive centre's field adds to it. Marcus's is (released − λ)²/4λ, for the mean relaxation energy λ, where the two are within twofold. A capture is inverted if it releases more than the final charge's relaxation energy. Light's energies are vertical ones, between the level and that band's edge. They're given where they lie in the gap and both charges keep the carrier on the defect, and don't show that it glows. A width is at half height, for a Gaussian. It takes one vibration along the line for all those in the cell, and so is narrower than they would give wherever soft and stiff ones both take part. A cross-section is for direct capture by many phonons alone, into one final structure, and is the coefficient over √(3kT/m), with the density-of-states mass. It leaves out capture through excited or hydrogen-like states, other vibrations, Auger capture and light, so a real one can be far larger. The carrier is taken to be in its band, though many oxides trap holes by themselves. A host's atom between the sites, with an empty site beside it, has sometimes just swung aside by about 1 Å, with its bonds whole. A small v is a vacancy.", "notes_with_values_in_HSE06_unless_they_name_another_method": ["In this host HSE06 traps a hole with no defect, about 0.11 eV from its band's edge. So a defect binds one only by as much as its level is deeper than that.", "Some of these results are doubtful; see the notes after them."], "band_gap_eV": {"HSE06": 5.72, "DD-r²SCAN": 6.58, "HISS": 6.58, "r²SCAN": 4.59}, "level_above_valence_band_eV": {"HSE06": 3.79, "DD-r²SCAN": 4.35, "HISS": 4.54, "r²SCAN": 3.02}, "distance_between_the_minima_u½Å": {"HSE06": 4.89, "DD-r²SCAN": 4.89, "HISS": 4.98, "r²SCAN": 4.78}, "longest_move_of_an_atom_Å": {"HSE06": 0.45, "DD-r²SCAN": 0.45, "HISS": 0.46, "r²SCAN": 0.44}, "part_of_each_relaxation_energy_from_ions_beyond_the_cell_eV": 0.28, "states": [{"charge": -1, "net_spin_μB": 1, "structure_in_HSE06": "One Ca lies on a 7-fold site of Hf, with 6 O at 2.19 to 2.40 Å. One C lies 0.88 Å from a 3-fold site of O, with 1 O at 1.46 Å and 2 Hf at 2.14 to 2.22 Å. Those two atoms are 2.93 Å apart.", "relaxation_energy_eV": {"HSE06": 1.51, "DD-r²SCAN": 1.57, "HISS": 1.65, "r²SCAN": 1.42}, "phonon_energy_meV": {"HSE06": 20, "DD-r²SCAN": 21, "HISS": 21, "r²SCAN": 20}, "Huang_Rhys_factor": {"HSE06": 63.0, "DD-r²SCAN": 64.0, "HISS": 67.0, "r²SCAN": 59.0}}, {"charge": -2, "net_spin_μB": 0, "structure_in_HSE06": "One Ca lies on a 7-fold site of Hf, with 6 O at 2.18 to 2.37 Å. One C lies between the sites, with 1 O at 1.57 Å and 3 Hf at 2.16 to 2.36 Å. A 3-fold site of O is empty, 2.20 Å from the Ca and 1.28 Å from the C. Those two atoms are 3.25 Å apart.", "relaxation_energy_eV": {"HSE06": 1.31, "DD-r²SCAN": 1.34, "HISS": 1.4, "r²SCAN": 1.21}, "phonon_energy_meV": {"HSE06": 26, "DD-r²SCAN": 26, "HISS": 27, "r²SCAN": 25}, "Huang_Rhys_factor": {"HSE06": 43.0, "DD-r²SCAN": 44.0, "HISS": 45.0, "r²SCAN": 41.0}}], "electron_capture": {"reaction": "C_O–Ca_Hf(-1) + e⁻ → C_O–Ca_Hf(-2)", "centre": "repulsive", "energy_released_eV": {"HSE06": 1.93, "DD-r²SCAN": 2.23, "HISS": 2.04, "r²SCAN": 1.57}, "barrier_on_the_curves_eV": {"r²SCAN": 0.05}, "Marcus's_barrier_eV": {"HSE06": 0.05, "DD-r²SCAN": 0.1, "HISS": 0.04, "r²SCAN": 0.01}, "emitted_light_eV": {"HSE06": 0.62, "DD-r²SCAN": 0.89, "HISS": 0.64, "r²SCAN": 0.35}, "its_width_at_0_K_eV": {"HSE06": 0.44, "DD-r²SCAN": 0.44, "HISS": 0.44}, "absorbed_light_that_frees_the_carrier_eV": {"HSE06": 3.44, "DD-r²SCAN": 3.8, "HISS": 3.69, "r²SCAN": 2.99}, "doubts_on_the_cross_section": "With the coupling at C_O–Ca_Hf(-1) instead, HSE06 gives 4.4e-20 cm².", "direct_multiphonon_cross_section_at_300_K_cm²": {"HSE06": 1.1e-18, "DD-r²SCAN": 4.4e-20, "HISS": 9.2e-19, "r²SCAN": 9.1e-18}, "its_range_among_the_hybrids_in_decades": 1.4, "in_HSE06": {"coupling_eV_per_u½Å": 0.0068, "coupling_taken_at": "C_O–Ca_Hf(-2)", "Sommerfeld_factor_at_300_K": 0.009, "coefficient_at_300_K_cm³_per_s": 1e-11, "cross_section_cm²": {"150 K": 1.4e-19, "450 K": 3.5e-18}, "its_activation_energy_near_300_K_eV": 0.08}}, "hole_capture": {"reaction": "C_O–Ca_Hf(-2) + h⁺ → C_O–Ca_Hf(-1)", "centre": "attractive", "energy_released_eV": {"HSE06": 3.79, "DD-r²SCAN": 4.35, "HISS": 4.54, "r²SCAN": 3.02}, "barrier_rests_on_an_extended_curve_in": "HSE06, DD-r²SCAN, HISS and r²SCAN", "Marcus's_barrier_eV": {"HSE06": 1.0, "DD-r²SCAN": 1.44, "HISS": 1.49, "r²SCAN": 0.55}, "emitted_light_eV": {"HSE06": 2.28, "DD-r²SCAN": 2.78, "HISS": 2.89, "r²SCAN": 1.6}, "its_width_at_0_K_eV": {"HSE06": 0.51, "DD-r²SCAN": 0.52, "HISS": 0.54, "r²SCAN": 0.5}, "absorbed_light_that_frees_the_carrier_eV": {"HSE06": 5.1, "DD-r²SCAN": 5.69, "HISS": 5.94, "r²SCAN": 4.23}, "doubts_on_the_cross_section": "An attractive centre often captures much faster through its hydrogen-like states.", "direct_multiphonon_cross_section_at_300_K_cm²": {"HSE06": "under 1e-24", "DD-r²SCAN": "under 1e-24", "HISS": "under 1e-24", "r²SCAN": 1e-20}, "in_HSE06": {"coupling_eV_per_u½Å": 0.0033, "coupling_taken_at": "C_O–Ca_Hf(-1)", "Sommerfeld_factor_at_300_K": 30.0}}, "agreement_between_methods": {"the_level_lies": {"in the gap's upper half": "HSE06, DD-r²SCAN, HISS and r²SCAN"}, "the_lower_barrier_on_the_curves_is": {"the electron's": "HSE06, DD-r²SCAN, HISS and r²SCAN"}, "the_electron's_capture_is": {"inverted": "HSE06, DD-r²SCAN, HISS and r²SCAN"}, "the_hole's_capture_is": {"inverted": "HSE06, DD-r²SCAN, HISS and r²SCAN"}, "range_of_λ_among_the_hybrids_as_percent_of_its_mean": 8}, "atoms_in_HSE06": {"orbital_that_takes_the_carrier": "By Löwdin's projections at x = 0.5 and one k-point, which can make like atoms differ, it has 53% on C1 (mostly p), 10% on Hf3 (mostly d), 8% on Hf1 (mostly d) and 6% on Hf2 (mostly d), and 2% on the half of the atoms that is furthest from the defect.", "bonds_and_near_distances_that_change_most_Å_from_-1_to_-2": ["Hf3–C1 2.995 → 2.360", "Ca1–C1 2.932 → 3.250", "O13–Hf3 2.156 → 2.317", "Hf3–O12 2.173 → 2.326", "Hf2–O11 2.249 → 2.395", "Hf3–O1 2.201 → 2.087"], "columns": "atom | place at x = 0, in Å from the defect's middle | move to x = 1, in Å | moments at x = 0 and 1, in μB | Bader charges likewise", "nearest_atoms": ["Ca1 | -0.36 0.34 -1.38 | -0.01 0.01 -0.06 | 0.01 0.00 | 1.59 1.58", "C1 | 0.36 -0.34 1.38 | -0.20 0.20 0.35 | 0.57 0.00 | -0.57 -1.06", "O1 | 0.20 -0.90 2.72 | -0.09 -0.26 0.21 | 0.09 0.00 | -1.28 -1.23", "Hf1 | -0.97 -2.00 1.16 | 0.06 0.06 0.04 | 0.07 0.00 | 2.59 2.57", "O2 | 1.53 1.37 -0.98 | -0.02 -0.04 0.03 | 0.00 0.00 | -1.36 -1.36", "O3 | 0.84 -1.36 -2.10 | -0.01 -0.02 0.01 | 0.00 0.00 | -1.36 -1.36", "Hf2 | 2.20 0.78 0.85 | -0.15 -0.06 0.08 | 0.05 0.00 | 2.66 2.63", "O4 | -1.07 1.84 -2.90 | -0.01 0.00 -0.02 | 0.00 0.00 | -1.40 -1.40", "O5 | -1.52 1.93 -0.15 | 0.02 0.00 -0.01 | 0.01 0.00 | -1.40 -1.40", "O6 | -2.02 -0.94 -0.33 | 0.05 0.03 0.00 | 0.01 0.00 | -1.41 -1.42", "O7 | -1.55 -0.83 -3.11 | 0.00 0.00 -0.01 | 0.00 0.00 | -1.41 -1.41", "O8 | 2.88 -0.77 2.20 | -0.02 -0.03 0.01 | 0.01 0.00 | -1.40 -1.40", "O9 | 0.90 -3.00 1.49 | 0.05 0.02 -0.04 | 0.03 0.00 | -1.37 -1.38", "O10 | 1.00 2.34 1.48 | 0.03 0.09 -0.04 | 0.03 0.00 | -1.35 -1.35", "Hf3 | -1.25 0.34 3.82 | 0.11 0.01 -0.17 | 0.03 0.00 | 2.77 2.67", "O11 | 3.86 1.88 -0.20 | -0.03 -0.01 0.01 | 0.00 0.00 | -1.41 -1.41", "O12 | -2.78 -0.83 4.82 | 0.01 0.00 -0.01 | 0.00 0.00 | -1.41 -1.41", "O13 | -2.28 1.80 5.02 | -0.01 0.03 -0.02 | 0.00 0.00 | -1.41 -1.41"]}, "curves_in_HSE06": {"columns": "x | Q in u½Å | the cell's energy in eV above its own minimum, of C_O–Ca_Hf(-1) | of C_O–Ca_Hf(-2). Brackets mark a point that the curve leaves out, as one charge's electrons are changing their state there or before it, and a dash one that wasn't obtained.", "points": ["-1.32 | -6.45 | 2.612 | (4.799)", "-1.00 | -4.87 | 1.418 | 3.414", "-0.68 | -3.33 | 0.624 | 2.404", "-0.35 | -1.71 | 0.155 | 1.643", "0.00 | 0.00 | 0.000 | 1.030", "0.25 | 1.22 | 0.073 | 0.658", "0.50 | 2.44 | 0.288 | 0.337", "0.75 | 3.67 | 0.659 | 0.098", "1.00 | 4.89 | 1.221 | 0.000", "1.31 | 6.41 | (1.918) | 0.226", "1.49 | 7.28 | – | 0.645", "1.68 | 8.20 | – | 1.457", "1.85 | 9.04 | – | 2.666"]}, "host_crystal": {"primitive_cell_Å": ["5.1136 0.0000 -0.0068", "0.0000 5.1816 0.0000", "-0.8647 0.0000 5.2237"], "supercell_matrix": [[-1, 2, -1], [1, 2, 1], [2, -1, -1]], "nearest_image_Å": 12.4, "means_over_directions_in_r²SCAN": {"optical_permittivity": 4.55, "static_permittivity": 17.6, "mean_longitudinal_optical_phonon_meV": 83}, "masses_of_one_band_and_valley_in_HSE06": {"electron": {"density_of_states": 1.6, "harmonic_mean": 1.3}, "hole": {"density_of_states": 3.1, "harmonic_mean": 2.7}}}, "notes_on_the_results": {"notes_with_values_in_HSE06_unless_they_name_another_method": ["In C_O–Ca_Hf(-2), C has left its site.", "C_O–Ca_Hf(-2) is never the lowest charge (a negative U), by at least 0.01 eV: -1 and -3 are equal at 3.77 eV from the valence band's edge, though their lowest states and its own aren't all on one kind of site."]}, "run_times": ["HSE06 relaxation and search for lower electronic states in our DFT code, 3 runs (144 atoms): 41 to 48 s each on one H100.", "HSE06 in our DFT code: both charges' relaxations, the points of both curves, and the searches for lower electronic states (144 atoms): 286 s on one H100.", "HSE06 relaxation of the perfect supercell, and band edges in the primitive cell, in our DFT code (144 atoms): 19 s on one H200.", "HSE06 electron–phonon couplings with the band edges in our DFT code (144 atoms): 159 s on one H100.", "DD-r²SCAN in our DFT code: both charges' relaxations, the points of both curves, and the searches for lower electronic states (144 atoms): 347 s on one H100.", "DD-r²SCAN relaxation of the perfect supercell, and band edges in the primitive cell, in our DFT code (144 atoms): 17 s on one H200.", "HISS in our DFT code: both charges' relaxations, the points of both curves, and the searches for lower electronic states (144 atoms): 353 s on one H100.", "HISS relaxation of the perfect supercell, and band edges in the primitive cell, in our DFT code (144 atoms): 49 s on one H200.", "r²SCAN in our DFT code: both charges' relaxations, the points of both curves, and the searches for lower electronic states (144 atoms): 1,637 s on 32 vCPUs (AMD EPYC 9755).", "r²SCAN relaxation of the perfect supercell, and band edges in the primitive cell, in our DFT code (144 atoms): 20 s on 32 vCPUs (AMD EPYC)."]}